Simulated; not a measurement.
{"formula": "Th2PON", "space_group": "P3m1", "property": "orbital make-up of the electronic states", "method": {"name": "r²SCAN, with Löwdin's projections of the states", "program": "our DFT code", "known_error": "In our tests on 61 crystals, our DFT code and VASP agreed within 0.05 eV on a centre and 1 point on a share nine times in ten, but another choice of orbitals often changes a share by 10 to 60% of itself, and typically moves a centre by 0.1 eV, or by 0.3 for an early metal's d and 0.7 for a metal's p."}, "notes": ["Our DFT code projects the states on free atoms' orbitals, made orthogonal by Löwdin's method, and our own script averages over energy, so counts and shares are approximate.", "A shell's centre is the mean energy of the middle 80% of its filled states, over all its element's atoms, and its marks are the means around their 10% and 90% points. Its count includes its share of the bonds, so a formally empty shell has one too.", "What a shell has below the lowest energy that is counted, as in the 2s bands of N, O and F, is left out, so its count can be short.", "Energies are from the valence-band top, and states are counted down to −12 eV. A shell may have gaps between its marks, so its centre is a mean and needn't be a level. Weight in a distant band can pull a mark far out, and the centre too.", "The shares of the highest filled and the lowest empty state are means over any states that are degenerate with them. Those within 0.3 eV can differ, since a flatter band nearby can outweigh that state.", "In reality the 5f states of Th are much changed by spin–orbit coupling and by correlation, which are left out, so their figures are only a rough guide.", "The rest of the states lies in shells that aren't named, such as most elements' outer s, or in no orbital, as between the atoms. Most metals' empty p shells aren't projected on, so their neighbours' counts and shares take in part of that weight.", "The d shell of Th is wide enough to take in part of the neighbours' states, so its weight in the filled states can be too high.", "The f shell of Th is empty in the free atom, so its count is mixed in from other states, and its weight in the filled states depends much on the projection.", "r²SCAN puts the empty f levels of Th too low, so their share of the lowest empty states can be too high.", "These states are calculated without spin–orbit coupling, which would split Th 5f and Th 6d.", "The remaining notes are on the crystal's structure and ground state.", "The gap in r²SCAN is typically 20 to 30% too narrow, by our tests."], "values": {"filled_shells": {"Th 6d": {"electrons_per_atom": 1.9, "centre_eV": -3.17, "lower_mark_eV": -8.3, "upper_mark_eV": -0.8}, "Th 5f": {"electrons_per_atom": 0.6, "centre_eV": -1.78, "lower_mark_eV": -5.0, "upper_mark_eV": -0.4}, "P 3p": {"electrons_per_atom": 3.8, "centre_eV": -1.12, "lower_mark_eV": -2.7, "upper_mark_eV": -0.4}, "O 2p": {"electrons_per_atom": 4.7, "centre_eV": -4.18, "lower_mark_eV": -4.8, "upper_mark_eV": -2.6}, "N 2p": {"electrons_per_atom": 3.9, "centre_eV": -2.04, "lower_mark_eV": -3.1, "upper_mark_eV": -0.7}}, "shares_within_0.3_eV_of_the_valence_band_top_percent": {"P 3p": 57, "Th 5f": 16, "Th 6d": 11, "N 2p": 9, "O 2p": 4, "the rest": 3}, "shares_within_0.3_eV_of_the_conduction_band_bottom_percent": {"Th 6d": 41, "Th 5f": 37, "N 2p": 5, "O 2p": 2, "P 3p": 1, "the rest": 14}, "shares_of_the_highest_filled_state_percent": {"P 3p": 62, "Th 5f": 22, "Th 6d": 5, "N 2p": 5, "O 2p": 3, "the rest": 2}, "shares_of_the_lowest_empty_state_percent": {"Th 5f": 41, "Th 6d": 23, "N 2p": 5, "P 3p": 1, "the rest": 30}}, "structure": {"cell": {"a": 4.034, "c": 6.865}, "sites": [["Th", "1a", 0, 0, 0], ["Th", "1b", "1/3", "2/3", 0.4452], ["P", "1c", "2/3", "1/3", 0.714], ["O", "1a", 0, 0, 0.3533], ["N", "1b", "1/3", "2/3", 0.1027]], "relaxed_in": "r²SCAN", "starting_structure": "a calculated one from the Materials Project"}, "ground_state": {"method": "r²SCAN", "program": "our DFT code", "energy_above_hull_meV_per_atom": 0, "magnetic_order": "none"}, "run_times": {"this_property": ["Our DFT code, r²SCAN single point with density of states (5 atoms, 196 k-points, 2,048-point k-mesh for the density of states): 25 s on 4 vCPUs (AMD EPYC)."]}}